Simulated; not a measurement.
{"material": "amorphous Ge₂₁As₉Se₇₀", "family": "infrared chalcogenide glasses", "design": {"base": "Se", "second": "As", "second_percent": 9, "third": "Ge", "third_percent": 21, "fourth": null, "fourth_percent": 0}, "nominal_atomic_percent": {"As": 9.0, "Ge": 21.0, "Se": 70.0}, "method": "One cell of this glass, which learned potentials quenched from the melt and DFT then relaxed. One cell's values scatter about the glass's. The melts were cooled under a load, which was chosen to bring six trial glasses near their measured densities. So fast a quench leaves more disorder than a real glass has, and the composition may really crystallise or unmix. VASP then calculated the cells in r²SCAN+rVV10 at one k-point, without spin. A cell counts as relaxed if no force is over 0.15 eV/Å. A learned potential proposes how the ions follow a strain or a field, and directions in which it slides are pinned. That can leave one cell's modulus a fifth too high. The moduli are Voigt's averages, an upper bound. Neighbours are counted within 0.4 Å of the sum of their covalent radii but not across four-membered rings, and their means are over the atoms. The mean bond length averages each kind of bond's median. The formation energy is from the elements' crystals and molecules, whose runs had their own cutoff and k-meshes, with no correction. The electrons' responses are plain r²SCAN's. The spectrum is of independent electrons on a finer mesh, with the empty bands raised by HSE06's shift. Tauc's line is fitted where α is 100,000 to 400,000 per cm. The index is at 1550 nm, from that spectrum alone. The index leaves out the defects' absorption, below the Tauc gap or under 0.25 eV in r²SCAN. A nearly gapless cell's index can be a fifth from the others'.", "check_against_measurements": {"summary": "Against measurements on chalcogenide films and glasses, this method's mean error, and its root-mean-square error in a change, were: density 3% low and 4% (32 cases, and 1 with no value); Young's modulus 14% low and 20% (32 cases); index 7% high and 11% (18 cases); dielectric constant κ 4% high and 24% (8 cases, and 2 with no value); Tauc gap 22% low and 29% (27 cases). Over amorphous materials of all sorts, they were 1% high and 2% for 50 bond lengths, and 1% high and 13% for 53 coordination numbers. Between like materials the Tauc gap did no better than predicting no change. There were too few cases to judge dielectric constant κ. No formation energy or thermal conductivity was compared.", "properties": {"density": {"bar": "met", "least_change_taken_as_resolved": "10%"}, "Young's modulus": {"bar": "missed, with an error in a change of 20%, against a bar of 13% and 44% for predicting no change", "least_change_taken_as_resolved": "22%"}, "refractive index": {"bar": "missed, with an error in a change of 11%, against a bar of 3.5% and 22% for predicting no change", "least_change_taken_as_resolved": "13%"}, "mean bond length": {"bar": "missed, with an error in a change of 2.7% among films, against a bar of 2% and 22% for predicting no change", "least_change_taken_as_resolved": "4%"}, "mean coordination number": {"bar": "missed, with an error in a change of 13% (15% among films), against a bar of 10% and 69% for predicting no change", "least_change_taken_as_resolved": "17%"}}, "failed": {"Tauc gap, between like materials": "an error in a change of 29%, against a bar of 9% and 24% for predicting no change"}}, "atoms_in_the_cell": {"As": 10, "Ge": 21, "Se": 71}, "density_g_per_cm3": 4.181, "youngs_modulus_gpa": 13.507, "mean_coordination": 2.51, "mean_bond_length_angstrom": 2.389, "formation_energy_ev_per_atom": -0.132, "bulk_modulus_gpa": 10.206, "shear_modulus_gpa": 5.279, "failures": [], "structure_from_the_learned_potential": {"cubic_cell_side_angstrom": 14.637, "positions_angstrom": {"As": [[4.253, 0.756, 9.409], [7.424, 10.819, 5.807], [7.077, 0.479, 2.604], [7.27, 9.251, 13.133], [13.469, 6.42, 14.366], [3.417, 10.796, 4.958], [12.765, 4.594, 5.958], [14.137, 3.024, 9.058], [4.957, 0.14, 13.281], [3.299, 5.964, 3.574]], "Ge": [[8.051, 0.125, 6.132], [10.371, 5.567, 3.388], [14.582, 12.299, 6.13], [6.129, 5.56, 10.372], [10.137, 9.074, 4.936], [6.527, 13.01, 8.19], [12.163, 8.393, 7.944], [0.505, 6.315, 12.543], [3.726, 7.992, 11.573], [0.809, 9.408, 6.592], [12.339, 4.324, 11.685], [1.995, 12.316, 0.067], [9.759, 6.801, 10.122], [6.625, 2.496, 11.781], [4.41, 9.416, 0.126], [8.062, 3.034, 4.173], [13.257, 12.313, 13.538], [2.25, 0.673, 0.821], [9.693, 12.367, 13.183], [11.254, 13.409, 1.696], [1.735, 4.352, 0.719]], "Se": [[1.563, 4.843, 6.83], [2.282, 13.373, 2.196], [11.641, 7.363, 4.262], [9.97, 5.484, 1.054], [0.301, 6.056, 1.565], [1.689, 14.298, 13.36], [1.984, 4.477, 12.995], [6.642, 9.956, 0.74], [13.756, 5.889, 10.652], [10.245, 9.055, 10.721], [0.719, 2.309, 1.521], [8.205, 5.386, 4.403], [7.46, 7.466, 9.962], [8.859, 13.525, 7.99], [3.857, 6.081, 10.113], [5.358, 13.427, 10.23], [0.263, 4.523, 4.869], [10.816, 6.424, 8.019], [9.704, 10.464, 3.055], [7.964, 8.447, 5.636], [3.379, 3.533, 6.228], [11.852, 3.762, 3.86], [10.309, 14.193, 11.733], [11.456, 10.814, 13.449], [12.629, 13.585, 6.054], [12.725, 2.15, 10.833], [4.234, 1.91, 11.623], [4.805, 7.773, 3.098], [12.491, 9.279, 10.117], [0.106, 10.882, 0.05], [5.72, 14.558, 6.569], [11.275, 10.209, 6.686], [2.029, 14.517, 9.724], [11.343, 0.668, 3.161], [3.884, 4.551, 1.702], [0.045, 10.473, 4.603], [4.81, 5.178, 5.299], [0.189, 11.099, 8.161], [12.803, 4.14, 14.008], [14.242, 7.473, 7.212], [13.82, 13.059, 11.325], [1.847, 13.725, 5.813], [4.45, 1.551, 0.51], [8.301, 13.628, 4.074], [9.08, 13.145, 0.725], [5.675, 10.984, 4.176], [13.394, 0.087, 4.099], [4.837, 9.822, 10.827], [10.03, 4.98, 11.611], [7.305, 0.892, 13.349], [0.596, 1.003, 8.22], [6.233, 3.821, 8.72], [12.877, 14.245, 0.197], [1.379, 8.386, 11.779], [3.667, 11.242, 13.4], [6.614, 4.706, 12.558], [4.44, 7.27, 13.746], [7.698, 2.268, 9.702], [6.163, 10.691, 7.863], [9.11, 2.226, 6.139], [11.88, 11.326, 2.684], [7.843, 11.386, 12.102], [3.066, 8.741, 6.26], [3.148, 9.156, 2.137], [9.389, 8.346, 13.948], [12.667, 2.505, 7.199], [5.894, 2.104, 4.009], [3.313, 12.24, 6.88], [11.678, 12.894, 10.374], [8.777, 2.154, 2.082], [8.308, 7.187, 1.088]]}}, "structure_relaxed_by_dft": {"cubic_cell_side_angstrom": 14.629, "positions_angstrom": {"As": [[4.171, 0.712, 9.393], [7.405, 10.819, 5.819], [7.061, 0.468, 2.565], [7.301, 9.213, 13.155], [13.428, 6.414, 14.344], [3.415, 10.889, 5.029], [12.825, 4.608, 5.878], [14.151, 3.014, 9.011], [4.927, 0.152, 13.277], [3.367, 5.98, 3.559]], "Ge": [[8.059, 0.155, 6.103], [10.351, 5.565, 3.375], [14.533, 12.257, 6.157], [6.122, 5.568, 10.389], [10.091, 9.079, 4.903], [6.51, 13.041, 8.172], [12.147, 8.373, 7.914], [0.49, 6.301, 12.54], [3.704, 7.996, 11.618], [0.81, 9.363, 6.59], [12.327, 4.293, 11.656], [2.054, 12.283, 0.147], [9.783, 6.765, 10.126], [6.656, 2.477, 11.757], [4.396, 9.403, 0.127], [8.044, 3.063, 4.131], [13.279, 12.307, 13.588], [2.247, 0.717, 0.841], [9.697, 12.338, 13.172], [11.22, 13.398, 1.705], [1.718, 4.373, 0.725]], "Se": [[1.634, 4.839, 6.802], [2.324, 13.454, 2.257], [11.6, 7.372, 4.245], [9.982, 5.447, 1.039], [0.252, 6.072, 1.565], [1.733, 14.259, 13.396], [2.018, 4.507, 13.002], [6.615, 9.97, 0.746], [13.727, 5.893, 10.644], [10.258, 9.021, 10.714], [0.685, 2.338, 1.508], [8.162, 5.419, 4.371], [7.482, 7.435, 9.902], [8.849, 13.53, 7.964], [3.854, 6.139, 10.098], [5.354, 13.426, 10.233], [0.353, 4.597, 4.82], [10.867, 6.356, 8.045], [9.677, 10.458, 3.011], [7.914, 8.449, 5.625], [3.418, 3.491, 6.161], [11.847, 3.758, 3.834], [10.281, 14.144, 11.695], [11.481, 10.803, 13.469], [12.591, 13.566, 6.098], [12.733, 2.128, 10.763], [4.263, 1.896, 11.588], [4.853, 7.811, 3.112], [12.483, 9.309, 10.064], [0.113, 10.899, 0.184], [5.716, 14.581, 6.521], [11.248, 10.185, 6.664], [1.947, 14.508, 9.782], [11.306, 0.645, 3.208], [3.88, 4.506, 1.723], [0.028, 10.435, 4.612], [4.868, 5.139, 5.279], [0.202, 11.055, 8.176], [12.82, 4.101, 13.979], [14.234, 7.431, 7.211], [13.839, 13.106, 11.386], [1.817, 13.688, 5.83], [4.433, 1.641, 0.47], [8.275, 13.613, 4.047], [9.047, 13.119, 0.711], [5.648, 11.033, 4.19], [13.359, 0.102, 4.153], [4.799, 9.856, 10.907], [10.017, 4.932, 11.62], [7.31, 0.86, 13.317], [0.633, 0.997, 8.175], [6.113, 3.806, 8.751], [12.837, 14.262, 0.213], [1.351, 8.376, 11.759], [3.648, 11.19, 13.354], [6.589, 4.687, 12.559], [4.435, 7.246, 13.769], [7.652, 2.273, 9.631], [6.129, 10.716, 7.871], [9.123, 2.254, 6.101], [11.865, 11.315, 2.673], [7.868, 11.321, 12.075], [3.08, 8.755, 6.245], [3.16, 9.166, 2.159], [9.429, 8.347, 13.977], [12.778, 2.496, 7.078], [5.887, 2.092, 3.984], [3.317, 12.299, 6.992], [11.719, 12.814, 10.41], [8.733, 2.173, 2.03], [8.31, 7.147, 1.096]]}}, "run_times": ["melt and quench on a learned NEP in LAMMPS, and an anneal on PET-MAD-S 1.6, 6 runs (98 to 102 atoms): 1,160 to 1,791 s each on 4 vCPUs (AMD EPYC).", "r²SCAN+rVV10 relaxation in VASP, 6 runs (98 to 102 atoms): 426 to 1,219 s each on 16 vCPUs (AMD EPYC).", "r²SCAN response to a field in VASP, 4 runs (98 to 102 atoms): 933 to 2,775 s each on 16 vCPUs (AMD EPYC, Intel Xeon).", "r²SCAN+rVV10 force constants in VASP, 4 runs (98 to 102 atoms): 562 to 804 s each on 16 vCPUs (AMD EPYC, Intel Xeon).", "r²SCAN+rVV10 elastic constants in VASP, 6 runs (98 to 102 atoms): 815 to 1,258 s each on 16 vCPUs (AMD EPYC, Intel Xeon).", "HSE06 levels in VASP, 4 runs (98 to 102 atoms): 144 to 200 s each on 16 vCPUs (AMD EPYC).", "r²SCAN optical spectrum in VASP, 4 runs (98 to 102 atoms): 465 to 657 s each on 16 vCPUs (AMD EPYC)."]}